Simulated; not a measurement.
{"formula": "CaRh2Ga3", "space_group": "Cmcm", "property": "core-level binding energy in X-ray photoemission", "of": {"line": "Rh 3d5/2"}, "method": {"name": "HSE06 without the valence electrons' spin–orbit coupling, with a core electron lifted to the Fermi level on one atom in a supercell of 48 atoms, and the valence electrons relaxed (ΔSCF)", "program": "dft", "known_error": "In our tests without moments, this calculation in HSE06 put 15 measured lines of elements past Ti too low by 0.4 to 2.8 eV, so only differences between one element's crystals should be set against measurements."}, "notes": ["The energies are the calculation's own, with no measured line to set their scale. In the supercell, the DFT code's search for a lower state of the electrons was off. Satellites, vibrations and surfaces are left out."], "values": {"binding_energy_from_the_fermi_level_eV": 305.12, "counted_from": "the Fermi level"}, "structure": {"cell": {"a": 9.726, "b": 7.792, "c": 5.639}, "sites": [["Ca", "4c", 0, 0.1528, 0.25], ["Rh", "8e", 0.2904, 0, 0], ["Ga", "4c", 0, 0.5431, 0.25], ["Ga", "8g", 0.1825, 0.78, 0.25]], "relaxed_in": "r²SCAN", "starting_structure": "a calculated one from the Open Quantum Materials Database"}, "ground_state": {"method": "r²SCAN", "program": "dft", "energy_above_hull_meV_per_atom": 0, "magnetic_order": "none"}, "notes_on_the_results": {"notes": ["The same calculation in plain r²SCAN gives 307.33 eV. Part of that difference is the core's own, and alike in all of the element's crystals."]}, "run_times": {"this_property": ["HSE06 single point (12 atoms, 144 k-points): 59 s on 16 vCPUs (AMD EPYC).", "HSE06 ΔSCF core-level binding energy from a ground state and a spin-polarised core-hole run (48 atoms, 36 k-points): 67 min on 32 vCPUs (Intel Xeon).", "r²SCAN single point (12 atoms, 144 k-points): 21 s on 4 vCPUs (Intel Xeon).", "r²SCAN ΔSCF core-level binding energy from a ground state and a spin-polarised core-hole run (48 atoms, 36 k-points): 4.2 min on 16 vCPUs (AMD EPYC).", "Together these used 37 vCPU-hours."]}}